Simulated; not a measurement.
{"formula": "PaRh3H", "space_group": "Pm-3m", "property": "Bader charges", "method": {"name": "r²SCAN, with Bader's analysis of the density", "program": "our DFT code", "known_error": "In our tests on over 100 crystals, our DFT code's and VASP's mean charges of an element differed by 0.01 e in the median, and by about 0.3 e at most, in perchlorates, where our DFT code's match a calculation with all the electrons."}, "notes": ["A Bader charge is not an oxidation state: in a salt it's usually smaller, and in an alloy it also counts how the atoms share the space.", "Our own script averages the atoms' charges, and gives any maximum of the density on a bond between two like atoms of a non-metal or metalloid to those atoms.", "Electrons between the atoms, as in an electride, count as an atom's unless the density has a maximum there.", "The values leave out spin–orbit coupling.", "The remaining notes are on the crystal's structure and ground state.", "Few compounds of Pa have been made, so a missing competing phase is likelier than usual.", "DFT can miss strong correlation in the 5f bands of protactinium, so the real states at the Fermi level may be quite different."], "structure": {"cell": {"a": 4.071}, "sites": [["Pa", "1a", 0, 0, 0], ["Rh", "3c", 0, 0.5, 0.5], ["H", "1b", 0.5, 0.5, 0.5]], "relaxed_in": "r²SCAN", "starting_structure": "a calculated one from the Open Quantum Materials Database"}, "values": {"mean_charges_e": {"Pa": 1.66, "Rh": -0.52, "H": -0.11}, "mean_basin_volumes_Å3": {"Pa": 17.4, "Rh": 15.7, "H": 2.9}}, "ground_state": {"method": "r²SCAN", "program": "our DFT code", "energy_above_hull_meV_per_atom": 0, "magnetic_order": "none"}, "run_times": {"this_property": ["Our DFT code, r²SCAN single point with Bader charges (5 atoms, 1,372 k-points, spin-polarised): 46 s on 4 vCPUs (Intel Xeon)."]}}